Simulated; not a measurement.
{"formula": "CoC4N6", "space_group": "Pnnm", "property": "magnetic ground state among collinear orders", "method": {"name": "r²SCAN", "program": "dft", "known_error": "On insulators without a U in our tests, it told rightly whether a magnet has a net moment or is an antiferromagnet in 124 of 135, missed measured ordered moments by 0.4 μB on average, and gave an order to 9 of 22 that really have none. Its competing phases and elements may have used one too. Put on one zero, their energies agreed within 0.13 meV per atom in nine of ten, but about one magnetic run in fifty ended in another state."}, "notes": ["The moments are spins alone, and a site's is that within a sphere whose radius is about 0.4 of its atom's shortest bond."], "caution": "Some of these results are doubtful; see the notes after them.", "values": {"magnetic_order": "ferromagnetic", "kind_of_order_is_decided_in_this_method": true, "net_moment_μB_per_formula_unit": 3.0, "magnetisation_T": 0.22, "site_moments_μB": {"Co": 2.56}, "list_of_orders": [{"order": "parallel spins", "energy_meV_per_magnetic_atom": 0}, {"order": "spins opposed in half of the Co–Co pairs at 5.93 Å, none at 6.03 Å and none at 7.06 Å", "energy_meV_per_magnetic_atom": 4.1}, {"order": "spins opposed in half of the Co–Co pairs at 5.93 Å, all at 6.03 Å and all at 7.06 Å", "energy_meV_per_magnetic_atom": 4.1}, {"order": "spins opposed in half of the Co–Co pairs at 5.93 Å, all at 6.03 Å and none at 7.06 Å", "energy_meV_per_magnetic_atom": 4.4}, {"order": "spins opposed in all of the Co–Co pairs at 5.93 Å, none at 6.03 Å and none at 7.06 Å", "energy_meV_per_magnetic_atom": 8.8}]}, "measured": ["Measured: ordered moment 2.67 μB (for Co, neutron powder diffraction)."], "structure": {"cell": {"a": 6.029, "b": 7.057, "c": 7.38}, "sites": [["Co", "2a", 0, 0, 0], ["C", "8h", 0.2516, 0.3392, 0.1529], ["N", "4g", 0.1837, 0.2664, 0], ["N", "8h", 0.1964, 0.8945, 0.205]], "relaxed_in": "r²SCAN", "starting_structure": "a measured one from the Crystallography Open Database"}, "ground_state": {"method": "r²SCAN", "program": "dft", "energy_above_hull_meV_per_atom": 333}, "notes_on_the_results": {"notes": ["By their coarse meshes of k-points, the list's energies can be several meV off.", "This is the lowest state found from 22 collinear starts. The list's distances and energies, per Co, are from rougher runs with fewer k-points, on one structure close to the final one. With the two compared states relaxed and with the full k-points, the best other state (spins opposed in 1/4 of the pairs at 5.93 Å, none at 6.03 Å and half at 7.06 Å) lies 2.0 meV per Co higher. The best other state turns over less often than the simplest orders do, as with two layers up and two down. Against parallel spins, one of the simplest lies at +8.8 meV per Co with the full k-points, and any that had only a rougher run may lie lower. The list leaves out further states, from +4.4 up.", "Without a U, the gap in r²SCAN of a compound with moments on an open d shell can be several times too narrow."]}}